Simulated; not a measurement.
{"material": "amorphous Sn₇₁Mg₂₂Ga₇ oxide", "family": "amorphous oxide semiconductors", "design": {"base": "Sn", "second": "Mg", "second_percent": 22, "third": "Ga", "third_percent": 7, "fourth": null, "fourth_percent": 0}, "nominal_atomic_percent": {"Ga": 2.55, "Mg": 8.01, "O": 63.57, "Sn": 25.87}, "method": "The learned potential PET-MAD-S 1.6 cooled 6 melts of about 99 atoms (starting temperature 3400 to 3700 K) at 75 to 82 K/ps, with its pressure corrected to DFT's, to 45% of their starting temperature, and then to 300 K in a few ps. r²SCAN+rVV10 then relaxed each glass's atoms and volume at 0 K. Springs kept the hot anions from pairing. So fast a quench leaves more disorder than a real glass has, and the composition may really crystallise or unmix. VASP then calculated the cells in r²SCAN+rVV10 at one k-point, without spin. A cell counts as relaxed if no force is over 0.15 eV/Å. A learned potential proposes how the ions follow a strain or a field, and directions in which it slides are pinned. That can leave one cell's modulus a fifth too high. The moduli are Voigt's averages, an upper bound. Neighbours are counted within 1.32 times the cation's usual distance to its three nearest anions, and their means are over the cations. The mean bond length averages each kind of bond's median. The formation energy is from the elements' crystals and molecules, whose runs had their own cutoff and k-meshes, with no correction. The electrons' responses are plain r²SCAN's. ε∞ is from our DFT code, by perturbation theory on a 3×3×3 mesh, with the cells as VASP had relaxed them. The ions' part of κ is VASP's, with Born charges from a finite field at one k-point. The spectrum is VASP's, of independent electrons on a 3×3×3 mesh, with the empty bands raised by HSE06's shift. Tauc's line is fitted where α is 30,000 to 200,000 per cm, and no gap is given where it ends well below the cells' lowest transitions. The index is at 633 nm, from our DFT code's ε∞, with that spectrum's dispersion.", "check_against_measurements": {"summary": "Against measurements on dense films and bulk glasses of oxides and oxynitrides, this method's mean error, and its root-mean-square error in a change, were: density 1% low and 5% (45 cases); Young's modulus 18% low and 21% (29 cases); index 1% high and 3% (34 cases); dielectric constant κ 3% low and 37% (76 cases); Tauc gap 13% low and 23% (31 cases, and 1 with no value). Over amorphous materials of all sorts, they were 1% high and 2% for 50 bond lengths, and 1% high and 13% for 53 coordination numbers. No formation energy or thermal conductivity was compared. Those cases had ε∞ from VASP's finite field at one k-point, so the index and κ with our DFT code's ε∞ haven't been compared with measurements.", "properties": {"density": {"bar": "met", "least_change_taken_as_resolved": "12%"}, "Young's modulus": {"bar": "missed, with an error in a change of 21% (23% among films), against a bar of 11% and 64% for predicting no change", "least_change_taken_as_resolved": "26%"}, "refractive index": {"bar": "missed, with an error in a change of 4.1% among films, against a bar of 3.5% and 19% for predicting no change", "least_change_taken_as_resolved": "7%"}, "dielectric constant κ": {"bar": "missed, with an error in a change of 37% (45% among films), against a bar of 15% and 90% for predicting no change", "least_change_taken_as_resolved": "57%"}, "mean bond length": {"bar": "missed, with an error in a change of 2.7% among films, against a bar of 2% and 22% for predicting no change", "least_change_taken_as_resolved": "4%"}, "mean coordination number": {"bar": "missed, with an error in a change of 13% (15% among films), against a bar of 10% and 69% for predicting no change", "least_change_taken_as_resolved": "17%"}}}, "density_g_per_cm3": {"mean": 6.021, "standard_error": 0.052, "cells": 6}, "youngs_modulus_gpa": {"mean": 138.664, "standard_error": 2.904, "cells": 6}, "refractive_index": {"mean": 2.053, "standard_error": 0.009, "cells": 4}, "static_dielectric_constant": {"mean": 14.666, "standard_error": 0.625, "cells": 4}, "mean_coordination": {"mean": 5.728, "standard_error": 0.059, "cells": 6}, "mean_bond_length_angstrom": {"mean": 2.058, "standard_error": 0.007, "cells": 6}, "formation_energy_ev_per_atom": {"mean": -1.962, "standard_error": 0.005, "cells": 6}, "reuss_lower_bound_on_youngs_modulus_gpa": 131.526, "neighbours": {"Ga": {"O": {"number": 4.643, "median_distance_angstrom": 1.89}}, "Mg": {"O": {"number": 5.458, "median_distance_angstrom": 2.069}}, "O": {"Ga": {"number": 0.172, "median_distance_angstrom": 1.89}, "Mg": {"number": 0.691, "median_distance_angstrom": 2.069}, "Sn": {"number": 2.417, "median_distance_angstrom": 2.067}}, "Sn": {"O": {"number": 5.91, "median_distance_angstrom": 2.067}}}, "notes_on_the_results": {"remarks": ["HSE06's highest filled and lowest empty levels at Γ, which may be a defect's, lie 2.70, 2.44, 2.62, 2.46 eV apart in the cells. It puts the six levels on each side of the gap 1.14 eV further apart, on average, than r²SCAN does.", "No Tauc gap is given, since the fitted line ends below the cells' lowest transitions.", "The cells' own indices are 2.037, 2.041, 2.056, 2.075, and those cells' mean density is 6.015 g/cm³."]}, "run_times": ["r²SCAN response to a field in our DFT code, 4 runs (99 to 101 atoms): 26 to 29 s each on one H100."]}